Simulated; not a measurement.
{"title": "The residual resistivity of Ru (hcp) with O between the sites, 3.1 for each 100 of all its sites", "composition, at.%": {"Ru": 97.0, "O": 3.0}, "the perfect crystal": "Ru (hcp), P6_3/mmc (194)", "series": ["The residual resistivity of Ru (hcp) with O between the sites", "The residual resistivity of Ru (hcp) with defects, about 3 for each 100 of all the crystal's sites", "The residual resistivity of conductors with O between the sites, about 3 for each 100 of all the crystal's sites"], "method": "The Kubo–Greenwood formula, summed by our own script on the levels and velocities of plane-wave PAW DFT in VASP 6.6.1, in r²SCAN, PBEsol and LDA, all on structures that PBEsol relaxed at 520 eV on 2×2×2 k-points. Each method has one self-consistent run on each cell, on 8 other inequivalent k-points, at 400 eV, with a Gaussian smearing of 0.1 eV and the PBE PAW datasets O and Ru. The runs have no spin, and no moments were tried. A periodic cell conducts perfectly by itself, so each one's conductivity, as a mean over directions, was summed with an added scattering rate η of 0.1 to 0.5 eV (a Lorentzian's half width), and fitted to 1/(ρ + aη) + cη. The result is the cells' mean ρ, and the extrapolation is our own. The atoms are at rest, so it leaves out phonons, as well as grain boundaries, surfaces, spin–orbit coupling and localisation beyond the cell.", "structures found by": "Three supercells of different shapes each had 192 Ru sites. In each, 6 O atoms were put at random, but at least 2.45 Å apart, on images of one place. That place is the lowest that the learned potential PET-MAD found for a lone one, by relaxing it from 4 holes and points between neighbours. Each cell was shaken and relaxed on PET-MAD, and PBEsol then relaxed its atoms and its cell. The disorder is frozen in, and wasn't annealed. We didn't calculate whether the crystal would hold so much, or would hold it in this form, so a real film may instead have other defects, clusters or a second phase.", "our tests": "We compared about 680 of our results with about 3 defects for each 100 sites, in PBEsol, with the dilute limit by another method and program, which they needn't match exactly. In hosts with ample carriers, about 530 defects with no spin gave a median of 0.99 times that limit, with four fifths between 0.78 and 1.22 times, and all between 0.3 and 2.5. Another 70 weak scatterers, whose limit is under 5 µΩ·cm, gave 0.8 to 2.3 times, and 34 that were run with spin 0.2 to 1.9. In semimetals and other hosts with few carriers, 46 gave 0.1 to 3.3 times. That leaves out the cases that we call unresolved and ten whose guests lay in another place, and no larger amount was compared. The functionals share these errors, so their spread is no bound on them.", "lab check": "This method narrowly passed its lab check on crystals. r²SCAN (or PBEsol, for three with moments) was off by a factor of 1.32 on average, where our limit for passing is 1.35, against the measured residual resistivities of 21 crystals with 2 to 26% of vacancies or solutes. It gave 0.6 to 1.3 times the measured value, but 3.5 times for one nitride whose perfect crystal is unstable. It put in the right order all ten pairs that differ only in amount, and whose measured values differ by over 20%. None had interstitials or exchanged atoms, and none was of NiAl, TiN, Ru, Mo, Rh or Ir.", "results": {"r²SCAN": {"the residual resistivity, in µΩ·cm": 18.6, "the same from each cell alone, µΩ·cm": [17.1, 19.3, 19.5], "the same from η of 0.2 to 0.6 eV, µΩ·cm": 19.5, "the same for the perfect crystal, which should give zero, µΩ·cm": 0.3, "states at the Fermi level, per eV and atom": 0.78, "the perfect crystal's states there": 0.83}, "PBEsol": {"the residual resistivity, in µΩ·cm": 19.0, "the same from each cell alone, µΩ·cm": [17.6, 19.7, 19.7], "the same from η of 0.2 to 0.6 eV, µΩ·cm": 20.0, "the same for the perfect crystal, which should give zero, µΩ·cm": 0.3, "states at the Fermi level, per eV and atom": 0.81, "the perfect crystal's states there": 0.85}, "LDA": {"the residual resistivity, in µΩ·cm": 18.7, "the same from each cell alone, µΩ·cm": [17.2, 19.4, 19.5], "the same from η of 0.2 to 0.6 eV, µΩ·cm": 19.6, "the same for the perfect crystal, which should give zero, µΩ·cm": 0.3, "states at the Fermi level, per eV and atom": 0.81, "the perfect crystal's states there": 0.86}}, "the methods' range, as % of their mean": 2, "the resistivity over the number of defects for each 100 of all the sites, µΩ·cm": {"r²SCAN": 6.0, "PBEsol": 6.1, "LDA": 6.0}, "each element's rough share of the states at the Fermi level within the atoms' spheres, in r²SCAN, %": {"Ru": 100, "O": 0}, "the relaxed cells, in PBEsol": {"density, g/cm³": 12.4, "the perfect crystal's density, g/cm³": 12.7, "swelling over the perfect crystal with as many sites, % by volume (unsure by 0.5 points or more)": 2.4, "a guest's mean number of host atoms within 1.25 times its distance from the second nearest": {"Ru": 4.0}, "the largest principal strain of any cell against the perfect crystal, at equal volumes, % (unsure by up to 2 points)": 0.6, "rms move of the atoms from their sites, Å": 0.11, "shortest and typical distance from an atom of the first element to the nearest of the second, Å": {"O–O": [3.69, 4.54], "O–Ru": [1.87, 1.88], "Ru–Ru": [2.35, 2.58]}}, "the first cell": {"vectors, Å": [[5.4, -9.357, -8.597], [10.8, 0.0, 8.598], [-5.394, -9.348, 8.591]], "atoms, Å": [["O", -1.34, -14.81, 2.56], ["O", 9.45, -8.57, 0.43], ["O", 6.76, -10.14, 2.58], ["O", -0.01, -1.55, 1.71], ["O", 10.81, -12.47, 2.59], ["O", 2.72, -12.47, 6.87], ["Ru", 1.36, -14.83, 1.03], ["Ru", 2.71, -15.59, 3.18], ["Ru", -0.01, -12.46, 1.06], ["Ru", 1.29, -13.29, 3.14], ["Ru", 0.03, -12.45, 5.38], ["Ru", 1.21, -13.34, 7.67], ["Ru", -1.33, -10.12, 5.38], ["Ru", 0.01, -10.9, 7.52], ["Ru", -2.69, -7.8, 5.35], ["Ru", -1.33, -8.56, 7.49], ["Ru", 2.7, -17.13, 1.03], ["Ru", 4.05, -17.92, 3.17], ["Ru", 4.07, -14.81, 5.33], ["Ru", 5.41, -15.6, 7.49], ["Ru", 2.71, -12.47, 1.07], ["Ru", 4.1, -13.31, 3.13], ["Ru", 2.7, -12.47, 4.99], ["Ru", 4.21, -13.35, 7.68], ["Ru", 1.34, -10.12, 1.08], ["Ru", 2.68, -10.83, 3.15], ["Ru", 1.35, -10.11, 5.36], ["Ru", 2.71, -10.73, 7.66], ["Ru", 1.35, -10.11, 9.68], ["Ru", 2.7, -10.9, 11.8], ["Ru", 0.01, -7.8, 1.1], ["Ru", 1.35, -8.56, 3.23], ["Ru", 0.01, -7.79, 5.37], ["Ru", 1.34, -8.57, 7.52], ["Ru", 0.01, -7.78, 9.65], ["Ru", 1.36, -8.59, 11.78], ["Ru", -1.34, -5.46, 5.38], ["Ru", 0.01, -6.22, 7.51], ["Ru", 4.06, -14.81, 1.04], ["Ru", 5.41, -15.58, 3.18], ["Ru", 2.73, -12.47, -3.19], ["Ru", 4.05, -13.26, -1.08], ["Ru", 6.73, -14.8, 5.37], ["Ru", 8.04, -15.62, 7.44], ["Ru", 5.4, -12.48, 1.03], ["Ru", 6.74, -13.26, 3.21], ["Ru", 5.39, -12.51, 5.39], ["Ru", 6.75, -13.25, 7.56], ["Ru", 5.44, -12.46, 9.72], ["Ru", 6.76, -13.24, 11.85], ["Ru", 3.99, -10.09, -3.14], ["Ru", 5.35, -10.95, -1.15], ["Ru", 4.06, -10.13, 1.05], ["Ru", 5.24, -11.01, 3.36], ["Ru", 4.02, -10.1, 5.39], ["Ru", 5.4, -10.92, 7.55], ["Ru", 4.08, -10.11, 9.71], ["Ru", 5.41, -10.91, 11.83], ["Ru", 2.7, -7.81, -3.16], ["Ru", 4.04, -8.57, -1.04], ["Ru", 2.7, -7.8, 1.09], ["Ru", 4.04, -8.57, 3.24], ["Ru", 2.7, -7.8, 5.39], ["Ru", 4.07, -8.56, 7.56], ["Ru", 2.7, -7.78, 9.67], ["Ru", 4.06, -8.56, 11.8], ["Ru", 8.1, -17.16, 5.34], ["Ru", 9.45, -17.9, 7.46], ["Ru", 1.37, -5.46, 1.08], ["Ru", 2.7, -6.24, 3.22], ["Ru", 1.36, -5.46, 5.36], ["Ru", 2.7, -6.23, 7.52], ["Ru", 6.76, -14.82, 1.06], ["Ru", 8.1, -15.61, 3.22], ["Ru", -0.01, -3.3, 0.95], ["Ru", 1.36, -3.91, 3.23], ["Ru", 5.41, -12.56, -3.17], ["Ru", 6.77, -13.27, -1.09], ["Ru", 9.45, -14.81, 9.28], ["Ru", 0.16, -15.69, 3.34], ["Ru", 8.06, -12.49, 5.43], ["Ru", 9.46, -13.2, 7.46], ["Ru", 8.12, -12.45, 9.67], ["Ru", -1.35, -13.07, 3.35], ["Ru", 6.75, -10.14, 0.69], ["Ru", 8.25, -11.01, 3.4], ["Ru", 6.74, -10.14, 5.45], ["Ru", 8.1, -10.91, 7.56], ["Ru", 6.76, -10.13, 9.71], ["Ru", 8.1, -10.89, 11.82], ["Ru", 6.76, -10.12, 13.96], ["Ru", -2.66, -10.92, 7.49], ["Ru", 5.39, -7.81, -3.2], ["Ru", 6.75, -8.5, -1.15], ["Ru", 5.4, -7.8, 1.09], ["Ru", 6.74, -8.4, 3.41], ["Ru", 5.36, -7.77, 5.42], ["Ru", 6.74, -8.56, 7.55], ["Ru", 5.41, -7.78, 9.68], ["Ru", 6.75, -8.56, 11.81], ["Ru", 5.41, -7.8, 13.93], ["Ru", -4.04, -8.55, 7.47], ["Ru", 4.06, -5.45, -3.17], ["Ru", 5.41, -6.25, -1.06], ["Ru", 4.04, -5.46, 1.1], ["Ru", 5.38, -6.22, 3.25], ["Ru", 4.05, -5.46, 5.37], ["Ru", 5.41, -6.23, 7.53], ["Ru", 4.04, -5.46, 9.65], ["Ru", 5.41, -6.24, 11.82], ["Ru", 9.45, -14.85, 5.38], ["Ru", 10.86, -15.63, 7.44], ["Ru", -2.71, -12.45, 5.39], ["Ru", 4.04, -3.87, -1.07], ["Ru", 2.69, -3.12, 1.06], ["Ru", 4.03, -3.89, 3.21], ["Ru", 2.7, -3.13, 5.34], ["Ru", 4.0, -3.93, 7.44], ["Ru", 8.1, -12.48, 1.03], ["Ru", 9.3, -13.37, 3.36], ["Ru", 1.51, -0.69, 0.92], ["Ru", 2.7, -1.57, 3.2], ["Ru", 6.81, -10.11, -3.19], ["Ru", 8.17, -10.95, -1.18], ["Ru", 0.02, -17.15, 1.02], ["Ru", 6.75, -8.6, -5.38], ["Ru", 10.83, -12.47, 5.42], ["Ru", 1.37, -13.25, -1.08], ["Ru", 9.44, -10.33, 1.17], ["Ru", 10.82, -10.73, 3.4], ["Ru", 9.45, -10.11, 5.46], ["Ru", 10.8, -10.91, 7.53], ["Ru", 9.46, -10.13, 9.68], ["Ru", 0.0, -10.9, 3.22], ["Ru", 8.06, -7.76, -3.31], ["Ru", 9.46, -8.56, -1.46], ["Ru", 7.94, -7.7, 1.23], ["Ru", 9.43, -8.57, 3.31], ["Ru", 8.11, -7.77, 5.44], ["Ru", 9.46, -8.57, 7.58], ["Ru", 8.1, -7.79, 9.68], ["Ru", -1.34, -8.58, 3.22], ["Ru", 1.37, -14.78, 5.37], ["Ru", 8.09, -6.24, -1.09], ["Ru", 6.74, -5.47, 1.13], ["Ru", 8.09, -6.2, 3.29], ["Ru", 6.74, -5.46, 5.39], ["Ru", 8.09, -6.24, 7.54], ["Ru", 6.77, -5.46, 9.66], ["Ru", 8.12, -6.25, 11.82], ["Ru", 12.17, -14.83, 5.38], ["Ru", 2.72, -15.59, -1.11], ["Ru", 5.36, -3.09, 1.1], ["Ru", 6.74, -3.89, 3.23], ["Ru", 5.4, -3.12, 5.34], ["Ru", 6.8, -3.92, 7.43], ["Ru", 10.8, -12.48, 0.7], ["Ru", 12.33, -13.34, 3.35], ["Ru", -1.33, -10.13, 9.66], ["Ru", 5.41, -1.56, 3.21], ["Ru", 9.45, -10.18, -3.33], ["Ru", 10.79, -10.86, -1.19], ["Ru", 12.18, -10.12, 5.45], ["Ru", 2.7, -10.92, -1.04], ["Ru", 10.96, -7.71, 1.23], ["Ru", 12.21, -8.6, 3.26], ["Ru", 10.8, -7.79, 5.43], ["Ru", 1.35, -8.56, -1.04], ["Ru", 9.45, -5.49, 1.13], ["Ru", 10.79, -6.19, 3.28], ["Ru", 9.45, -5.45, 5.41], ["Ru", 10.8, -6.24, 7.55], ["Ru", 9.43, -5.46, 9.67], ["Ru", 0.0, -6.23, 3.22], ["Ru", 2.71, -12.47, 9.72], ["Ru", 9.46, -3.89, 3.24], ["Ru", 8.11, -3.11, 5.34], ["Ru", 9.43, -3.91, 7.49], ["Ru", 8.1, -3.12, 9.63], ["Ru", -1.33, -3.9, 3.25], ["Ru", 6.77, -0.78, 5.33], ["Ru", 8.08, -1.56, 7.46], ["Ru", 12.14, -10.15, 1.05], ["Ru", 13.51, -10.91, 3.26], ["Ru", 5.46, -17.12, 5.26], ["Ru", 12.15, -8.58, -1.13], ["Ru", 13.5, -7.8, 1.04], ["Ru", 4.05, -8.58, -5.35], ["Ru", 6.74, -14.79, 9.68], ["Ru", 13.35, -6.32, 3.39], ["Ru", 12.12, -5.44, 5.43], ["Ru", 2.69, -6.25, -1.06], ["Ru", 10.8, -3.12, 5.39], ["Ru", 1.36, -3.91, -1.08], ["Ru", 4.05, -10.13, 13.94], ["Ru", 10.79, -1.56, 7.47], ["Ru", 14.68, -10.04, 0.92], ["Ru", 5.39, -10.92, -5.0]]}, "run_times": ["relaxations with the learned potential PET-MAD, and not DFT, 5 runs (57 to 198 atoms): 17 to 42 s each on 4 vCPUs (AMD EPYC).", "PBEsol relaxation, in VASP, 4 runs (192 to 198 atoms): 1,286 to 3,346 s each on 32 vCPUs (AMD EPYC, Intel Xeon).", "r²SCAN single point with optical matrix elements, in VASP, 6 runs (192 to 198 atoms): 2,486 to 4,763 s each on 32 vCPUs (AMD EPYC, Intel Xeon).", "PBEsol single point with optical matrix elements, in VASP, 6 runs (192 to 198 atoms): 2,045 to 3,238 s each on 32 vCPUs (AMD EPYC, Intel Xeon).", "LDA single point with optical matrix elements, in VASP, 6 runs (192 to 198 atoms): 1,933 to 3,712 s each on 32 vCPUs (AMD EPYC, Intel Xeon)."]}